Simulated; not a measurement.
{"formula": "TlIrF6", "space_group": "R-3", "property": "electric field gradients and quadrupole couplings", "method": {"name": "r²SCAN", "program": "dft", "known_error": "These runs use the DFT code's usual PAW data, as the ground state did."}, "notes": ["The gradients are for atoms at rest. Vzz is the tensor's principal value of largest size. A coupling is the size of eQVzz/h, for the isotope's tabulated quadrupole moment Q (Stone, IAEA, INDC(NDS)-0833, 2021).", "Spin–orbit coupling is left out, which can move the gradients at and beside Tl and Ir. In our tests it moved some heavy elements' by next to nothing, and Bi's in Bi₂Se₃ by over half.", "We haven't compared a gradient at Tl with measurement, so the known error doesn't cover it.", "The gradient at Ir depends on how its open d shell is filled, which spin–orbit coupling, left out here, can change. In our tests on four salts of Fe with nearly degenerate d orbitals, the splittings were mostly 1.6 to 3 times too large.", "The remaining notes are on the crystal's structure and ground state.", "The magnetic orders were compared without spin–orbit coupling, which is strong on Ir, and can change which is lowest.", "r²SCAN can choose the wrong magnetic order, or give one to a crystal that really has none."], "caution": "Some of these results are doubtful; see the notes after them.", "values": {"sites": {"Tl": {"Vzz_1e21_V_per_m2": 2.94, "asymmetry": 0.97}, "Ir": {"Vzz_1e21_V_per_m2": 40.2, "asymmetry": 0.09, "Vzz_axis": "at 15° to its shortest bond (to F)", "isotope": "191Ir", "quadrupole_coupling_size_MHz": 794, "highest_NQR_line_MHz": 398}, "F": {"Vzz_1e21_V_per_m2": 17.9, "asymmetry": 0.48}}}, "structure": {"cell": {"a": 7.556, "c": 7.565}, "sites": [["Tl", "3a", 0, 0, 0], ["Ir", "3b", 0, 0, 0.5], ["F", "18f", 0.0557, 0.2228, 0.6497]], "relaxed_in": "r²SCAN", "starting_structure": "a guess, made by putting other elements into another crystal's structure, and relaxing or resizing it with learned potentials"}, "ground_state": {"method": "r²SCAN", "program": "dft", "energy_above_hull_meV_per_atom": 0, "magnetic_order": "ferromagnetic", "kind_of_order_is_decided_in_this_method": false}, "notes_on_the_results": {"notes": ["By Löwdin's projections in the DFT code, Ir's d orbitals hold 6.41 electrons, and dxy + dx²−y² − (dxz + dyz)/2 − dz² is +0.58, with z along the axis of Vzz. These counts move charge from anions to cations, so they compare only between sites with like neighbours, and to about 0.03 electron. A positive imbalance makes Vzz more positive, but uneven p orbitals, which aren't counted, often outweigh it.", "The gradient at Ir is less sure than the known error says.", "The gradients are those of the magnetic state, whose order, uneven filling of the orbitals or slight distortion can give a site a gradient or an asymmetry that the structure's symmetry forbids. Where it makes a site's atoms differ, the largest is given. Vzz runs from +15.3 to +17.9 at F. An NQR line leaves out the hyperfine field of that order, which would split it.", "Where the asymmetry is near 1, Vzz's sign and axis say little.", "The remaining notes are on the crystal's structure and ground state.", "Learned potentials relaxed some other structures of this formula and put them higher, and DFT didn't calculate them, so one may still be lower.", "The magnetic order is undecided, since the lowest states are too close to rank with confidence.", "A distortion to a lower symmetry strains the crystal by up to 2.0% and shifts atoms by up to 0.05 Å, which is averaged out in the structure that is given.", "Without a U, the gap in r²SCAN of a compound with moments on an open d shell can be several times too narrow."]}, "run_times": {"this_property": ["r²SCAN single point with electric field gradients (16 atoms, 160 k-points, spin-polarised): 88 s on 16 vCPUs (Intel Xeon).", "r²SCAN single point (16 atoms, 160 k-points, spin-polarised): 66 s on 16 vCPUs (Intel Xeon).", "Together these used 41 vCPU-minutes."]}}